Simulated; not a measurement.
{"formula": "LaMgZn2Al", "space_group": "I-4m2", "property": "relaxed structure and formation energy", "method": {"name": "r²SCAN", "program": "dft", "known_error": "On alloys and other crystals with few anions or none in our tests, it missed measured formation enthalpies by 0.05 eV per atom and volumes by 1.5% on average. Its competing phases and elements may have used any of our builds. Put on one zero, their energies agreed within 0.13 meV per atom in nine of ten, but about one magnetic run in fifty ended in another state."}, "notes": ["A learned potential took the relaxation's first steps, and DFT finished it. No distortion of lower symmetry was looked for, except any that an order of spins or orbitals brings, so the crystal may be unstable against one.", "The hull is built from a list of measured and predicted phases of these elements, in the same method. Most of those were relaxed by a learned potential and then loosely by DFT, which in a few left the potential's cell as it was.", "The states at the Fermi level are averaged over about 0.1 eV.", "Our list of phases has no other structure of this formula, so none was compared."], "values": {"formation_energy_eV_per_atom": -0.384, "energy_above_hull_meV_per_atom": 8, "cohesive_energy_eV_per_atom": 2.82, "band_gap_eV": 0.0, "states_at_fermi_level_per_eV_per_atom": 0.48, "unenhanced_sommerfeld_coefficient_mJ_per_K2_per_mol_of_atoms": 1.13, "density_g_per_cm3": 5.03, "volume_Å3_per_atom": 21.2, "magnetic_order": "none", "dimensions_of_bonding": 3, "is_polar": false, "nearest_neighbours_Å": {"Zn–Zn": 2.48, "Mg–Zn": 2.67, "Zn–Al": 2.67, "La–Zn": 3.33}, "neighbours": {"La": "8 Zn at 3.33 Å, 4 Mg at 3.54 Å and 4 Al at 3.54 Å", "Mg": "4 Zn at 2.67 Å, 4 Al at 3.09 Å and 4 La at 3.54 Å [distorted cuboctahedron]", "Zn": "1 Zn at 2.48 Å, 2 Mg at 2.67 Å, 2 Al at 2.67 Å and 4 La at 3.33 Å", "Al": "4 Zn at 2.67 Å, 4 Mg at 3.09 Å and 4 La at 3.54 Å [distorted cuboctahedron]"}, "lowest_mixture_of_other_formulas": [{"formula": "LaZn2Al2", "space_group": "I4/mmm", "share_of_atoms": 0.5, "formation_energy_eV_per_atom": -0.507, "structure_is_from": "the Materials Project"}, {"formula": "LaMgZn2", "space_group": "Fm-3m", "share_of_atoms": 0.345, "formation_energy_eV_per_atom": -0.341, "structure_is_from": "the Materials Project"}, {"formula": "LaMg8Zn4", "space_group": "I4/mmm", "share_of_atoms": 0.09, "formation_energy_eV_per_atom": -0.171, "structure_is_from": "Alexandria"}, {"formula": "La2Mg17", "space_group": "P6_3/mmc", "share_of_atoms": 0.066, "formation_energy_eV_per_atom": -0.093, "structure_is_from": "the Materials Project"}], "energy_above_that_mixture_meV_per_atom": 8}, "structure": {"cell": {"a": 4.364, "c": 11.132}, "sites": [["La", "2a", 0, 0, 0], ["Mg", "2c", 0, 0.5, 0.25], ["Zn", "4e", 0, 0, 0.3888], ["Al", "2d", 0, 0.5, 0.75]], "relaxed_in": "r²SCAN", "before_relaxation": {"source": "a calculated one from the Alexandria database", "space_group": "I-4m2", "cell": {"a": 4.394, "c": 11.135}, "sites": [["La", "2a", 0, 0, 0], ["Mg", "2c", 0, 0.5, 0.25], ["Zn", "4e", 0, 0, 0.3882], ["Al", "2d", 0, 0.5, 0.75]]}}, "notes_on_the_results": {"notes": ["The formation energy is relative to double hcp La, hcp Mg, hcp Zn and fcc Al.", "No lower state came from starting with parallel or opposed spins."]}, "run_times": {"relaxation_and_ground_state": ["The learned potential PET-MAD, first guess at the structure, which DFT may not use (5 atoms): 14 s on 4 vCPUs (AMD EPYC).", "r²SCAN single point, 8 runs: from 7 s (5 atoms, 288 k-points, light settings) to 18 s (10 atoms, 144 k-points, spin-polarised, light settings) on 4 vCPUs (AMD EPYC), summing to 97 s.", "r²SCAN single point (10 atoms, 144 k-points, spin-polarised, light settings): 7 s on 16 vCPUs (Intel Xeon).", "r²SCAN relaxation, 2 runs (5 atoms): 13 s (400 k-points, 5 steps) and 16 s (864 k-points, 3 steps) on 4 vCPUs (AMD EPYC).", "r²SCAN single point with band energies (5 atoms, 400 k-points, bands at 184 k-points): 18 s on 4 vCPUs (AMD EPYC).", "Together these used 12 vCPU-minutes."]}}